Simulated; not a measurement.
{"formula": "Co6Ni5Rh", "space_group": "Cmmm", "property": "relaxed structure and formation energy", "method": {"name": "r²SCAN", "program": "dft", "known_error": "On magnetic metals in our tests, it missed measured formation enthalpies by 0.08 eV per atom and volumes by 2% on average. Its competing phases and elements may have used any of our builds. Put on one zero, their energies agreed within 0.13 meV per atom in nine of ten, but about one magnetic run in fifty ended in another state."}, "notes": ["A learned potential took the relaxation's first steps, and DFT finished it. No distortion of lower symmetry was looked for, except any that an order of spins or orbitals brings, so the crystal may be unstable against one.", "The hull is built from a list of measured and predicted phases of these elements, in the same method. Most of those were relaxed by a learned potential and then loosely by DFT, which in a few left the potential's cell as it was.", "In our tests the cohesive energies of 22 transition metals missed by 0.4 eV per atom on average, and a compound carries its elements' errors in proportion.", "The states at the Fermi level are averaged over about 0.1 eV.", "A label such as Co1 counts that element's sites, in the structure's order.", "The formation energy is relative to ferromagnetic fcc Co (lower in r²SCAN than its usual form), ferromagnetic fcc Ni and fcc Rh.", "Our list of phases has no other structure of this formula, so none was compared.", "r²SCAN puts the magnetic metals Cr, Fe and Co too low in energy beside many of their compounds, so one that has been made can seem unstable, most of all where that element is among its competing phases. In our tests, the formation energies of CoSb, Co₂P, Zr₂Co, HfCo₂, FeGe, FeSi and Cr₃Si lay about 0.1 to 0.2 eV per atom above measured ones, but those of Pt's alloys with Cr or Fe (CrPt₃, FePt, FePt₃ and Fe₃Pt) lay about as far below.", "The calculation leaves out spin–orbit coupling, which is strong on Rh, and can change or remove the moments, and with them the order and any gap.", "r²SCAN can give a metal moments that are too large, or that the real one lacks, and can choose the wrong order."], "structure": {"cell": {"a": 3.545, "b": 10.292, "c": 7.229}, "sites": [["Co", "4k", 0, 0, 0.2449], ["Co", "8n", 0, 0.3313, 0.2466], ["Ni", "2b", 0.5, 0, 0], ["Ni", "4i", 0, 0.1667, 0], ["Ni", "4j", 0, 0.1717, 0.5], ["Rh", "2c", 0.5, 0, 0.5]], "relaxed_in": "r²SCAN", "before_relaxation": {"source": "a calculated one from the Alexandria database", "space_group": "Cmmm", "cell": {"a": 3.532, "b": 10.587, "c": 7.223}, "sites": [["Co", "4k", 0, 0, 0.244], ["Co", "8n", 0, 0.3311, 0.2467], ["Ni", "2b", 0.5, 0, 0], ["Ni", "4i", 0, 0.1662, 0], ["Ni", "4j", 0, 0.1706, 0.5], ["Rh", "2c", 0.5, 0, 0.5]]}}, "values": {"formation_energy_eV_per_atom": -0.003, "energy_above_hull_meV_per_atom": 22, "cohesive_energy_eV_per_atom": 4.76, "band_gap_eV": 0.0, "states_at_fermi_level_per_eV_per_atom": 0.8, "unenhanced_sommerfeld_coefficient_mJ_per_K2_per_mol_of_atoms": 1.88, "density_g_per_cm3": 9.44, "volume_Å3_per_atom": 10.99, "magnetic_order": "ferromagnetic", "kind_of_order_is_decided_in_this_method": true, "net_moment_μB_per_formula_unit": 15.82, "dimensions_of_bonding": 3, "is_polar": false, "nearest_neighbours_Å": {"Ni–Ni": 2.4, "Co–Co": 2.44, "Co–Ni": 2.46, "Ni–Rh": 2.5}, "neighbours": {"Co1": "6 Ni (2 at 2.47, 2 at 2.51 and 2 at 2.55 Å), 4 Co at 2.48 Å and 2 Rh at 2.56 Å [cuboctahedron]", "Co2": "4 Co (2 at 2.44 and 2 at 2.48 Å), 7 Ni at 2.46 to 2.55 Å and 1 Rh at 2.52 Å [cuboctahedron]", "Ni1": "4 Ni at 2.47 Å and 8 Co (4 at 2.49 and 4 at 2.51 Å) [cuboctahedron]", "Ni2": "8 Co (2 at 2.46, 2 at 2.47 and 4 at 2.51 Å) and 4 Ni at 2.47 Å [cuboctahedron]", "Ni3": "2 Ni at 2.40 Å, 8 Co (2 at 2.46 and 6 at 2.55 Å) and 2 Rh at 2.50 Å [cuboctahedron]", "Rh": "4 Ni at 2.50 Å and 8 Co (4 at 2.52 and 4 at 2.56 Å) [cuboctahedron]"}, "shortest_distances_of_other_pairs_Å": {"Rh–Rh": 3.54}, "lowest_mixture_of_other_formulas": [{"formula": "CoNi", "space_group": "Pmma", "share_of_atoms": 0.802, "formation_energy_eV_per_atom": -0.024, "structure_is_from": "our own calculations"}, {"formula": "Co7Rh6", "space_group": "R-3m", "share_of_atoms": 0.181, "formation_energy_eV_per_atom": -0.029, "structure_is_from": "our own calculations"}, {"formula": "CoNi8", "space_group": "I4/mmm", "share_of_atoms": 0.018, "formation_energy_eV_per_atom": -0.007, "structure_is_from": "Alexandria"}], "energy_above_that_mixture_meV_per_atom": 22}, "run_times": {"relaxation_and_ground_state": ["The learned potential PET-OMat, first guess at the structure, which DFT may not use (12 atoms): 10 s on 4 vCPUs (Intel Xeon).", "r²SCAN single point, 29 runs (12 atoms): from 11 s (240 k-points, light settings) to 57 s (240 k-points, spin-polarised, light settings) on 4 vCPUs (AMD EPYC), summing to 14 min.", "r²SCAN single point, 26 runs (spin-polarised): from 12 s (24 atoms, 120 k-points, light settings) to 47 s (24 atoms, 336 k-points) on 16 vCPUs (AMD EPYC), summing to 8.3 min.", "r²SCAN relaxation, 6 runs (spin-polarised): from 36 s (24 atoms, 162 k-points, 6 steps) to 72 s (24 atoms, 162 k-points, 9 steps) on 16 vCPUs (AMD EPYC), summing to 5.3 min.", "r²SCAN single point with band energies (12 atoms, 750 k-points, bands at 301 k-points, spin-polarised): 35 s on 16 vCPUs (AMD EPYC).", "Together these used 4.7 vCPU-hours."]}}